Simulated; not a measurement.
{"kind": "the pinning of a ferroelectric domain wall by a point defect", "material": "HfO₂", "phase": "the polar orthorhombic phase (Pca2₁), with its long axis a, its polar and spacer layers of oxygen stacked along b, and its polar axis c. Its non-polar parent is taken as the cubic fluorite", "condition": "a bulk crystal strained across its polar axis, by +1% in both directions, with c relaxed, as in a film", "wall": "180° wall on (010), with the tetragonal pattern reversed and the polar layers in register, which is locally Pbca", "domains": "B is A under the operation (a,b,−c) about a cation's site of the cubic fluorite. The tetragonal pattern is the oxygen columns' alternating shift along a.", "route": "As the wall moves, the threefold oxygens pass through the cations' plane, into the next tetrahedron along c. A layer that is half switched shears towards the monoclinic phase, and isn't counted as a form of this wall.", "defect": "Zr in place of Hf, neutral", "site": "at (0, 0, 0) of the non-polar parent's cell", "method": "Plane-wave PAW DFT at 0 K, with no applied field and no zero-point energy, in our DFT code, whose builds are named with the runs below. The main method is r²SCAN+rVV10, on whose forces the structures were relaxed. The periodic cell has 168 sites and two walls, and is 35 Å long. Its vectors are held at the clean cell's, midway through a step. The defect repeats every 7.3 Å along the wall, one to 53 Å², and every energy is for that area. One wall was put at 4 places, 5.1 Å apart. At each, the defect began on its own site, wherever the switching had carried that, and its diffusion wasn't searched. Deep in a domain the defect lies 11.4 Å or more from either wall. Each time DFT relaxed it, the learned potential PET-MAD then relaxed 11 shaken copies, and DFT tried the lowest other forms that it found, and those from the wall's other places, if any. PET-MAD also relaxed up to 10 starts each time with one nearby oxygen moved by about 1 Å. DFT tried up to three low forms from those, and any like forms from the other places, short of a hop, which lowered none of the structures. A wall's stated distance leaves out any slide or lean of under a fifth of a step. At its lowest place, the host's moves and any empty site count from a clean cell whose wall lies only about there, which can shift them by 0.1 Å or more. A climbing elastic band joins each place to the next. It began on the clean wall's path, and on another too where PET-MAD found a lower one from other orders of the moving rows. The values in r²SCAN, PBEsol, LDA and HSE06 are single points on the main method's structures, stretched to each one's own lattice, which tend to agree better than separate relaxations would. Our DFT code's energies are on a shifted 2×2×1 k-mesh, at a cutoff of 540 eV (510 in HSE06). Its search for lower electronic states was on for each of those points, which were closed shells, without spin.", "numerical_checks": "For 55 cases in AlN, GaN and ZnO, a cell of 1.5 or 2 times the area, with longer columns, changed 54 bindings by 0.012 eV on average (7% of their mean size, and 0.15 eV at most, though some under 0.04 eV rose by half or more), and one by 0.22 eV, or 46% (GaN's N vacancy with a charge of +3, which took another form in the wider cell). But the barrier through the defect, less the clean wall's, fell in 46 of the 47 that have one, on average by about 100% of its mean size, and in nine enough to change its sign. For three defects in PbTiO₃, at 2.25 times the area, those two changes were 27% and 87%. For six at HfO₂'s Pbca wall, at twice the area, they were 7% and 104%, and for a charged vacancy the second changed sign. At another of HfO₂'s (010) walls three bindings fell by 8 to 38%, most for a charged vacancy that had held the wall partway through a step. So barriers, and such bindings, hold only for the cell that is named. Other walls of fluorites, and the niobates, hadn't been compared so. In 16 cases VASP's bindings on the same structures differed by 4% on average. Three times as many shaken copies changed none of 15 defects in AlN, HfO₂ and PbTiO₃ by over 1 meV, but shakes can miss a lower form altogether. Only fluorites can have had such starts, and the method says if they did. ", "series": ["The 180° wall on (010), with the tetragonal pattern reversed and the polar layers in register, which is locally Pbca, moving so that the threefold oxygens pass through the cations' plane, into the next tetrahedron along c, in HfO₂, a bulk crystal strained across its polar axis, by +1% in both directions, with c relaxed, as in a film, with a defect at (0, 0, 0) of the non-polar parent's cell, in a supercell of 168 sites, changing the defect", "The 180° wall on (010), with the tetragonal pattern reversed and the polar layers in register, which is locally Pbca, moving so that the threefold oxygens pass through the cations' plane, into the next tetrahedron along c, in HfO₂, with Zr in place of Hf, neutral, at (0, 0, 0) of the non-polar parent's cell, changing the biaxial strain"], "lab_check": "No measured wall energy, barrier or binding energy was found for HfO₂ or ZrO₂, so these values are unchecked. Of the first twelve 180° walls calculated in Hf₀.₅Zr₀.₅O₂, the main method's lowest is the one that is locally Pbca, which is the one that has been imaged (PMC8814215). That is a weak test, since earlier calculations agree. A preprint's line scans find more La at two of HfO₂'s walls than in the domains (arXiv:2603.15041), and our mark, set beforehand, was that La paired with a vacancy binds by over 0.05 eV at more than half of the walls. It does so at four of the six that were calculated, one of them by only 0.07 eV, and the other two give no binding, since the vacancy hops. That too is weak, as it tests only a sign, and our rule for telling a hop was settled after those runs.", "frame": "The wall lies in the xy plane, with the domain A above it and B below, and a step moves it upwards, so that B grows. From the non-polar parent, A's cations are shifted against its anions towards +x, and B's towards −x, and at a 90° wall both towards +z as well. A row is a line of atoms along x.", "meanings": "The binding energy is how far the lowest of the wall's places lies below the defect deep in the domain that it prefers. It's about zero or negative for a defect that repels the wall. The highest climb is the largest rise from any place to a later one as the wall passes, where steps beyond those calculated are taken to have the clean barrier.", "binding_energy_eV": {"r²SCAN+rVV10": 0.002, "r²SCAN": 0.002, "PBEsol": 0.001, "LDA": 0.002, "HSE06": 0.0}, "energy_deep_in_B_less_that_deep_in_A_eV": {"r²SCAN+rVV10": 0.0, "r²SCAN": 0.0, "PBEsol": 0.0, "LDA": 0.0, "HSE06": 0.0}, "clean_wall's_barrier_eV": {"r²SCAN+rVV10": 0.86, "r²SCAN": 0.898, "PBEsol": 0.836, "LDA": 0.855, "HSE06": 0.973}, "barrier_of_the_step_through_the_defect_upwards_and_downwards_eV": {"r²SCAN+rVV10": [0.865, 0.86], "r²SCAN": [0.905, 0.9], "PBEsol": [0.841, 0.836], "LDA": [0.861, 0.856], "HSE06": [0.976, 0.973]}, "highest_climb_to_pass_the_defect_upwards_and_downwards_eV": {"r²SCAN+rVV10": [0.868, 0.866], "r²SCAN": [0.905, 0.904], "PBEsol": [0.843, 0.841], "LDA": [0.864, 0.862], "HSE06": [0.977, 0.977]}, "agreement": "Every method puts the defect's binding energy to the wall within 0.02 of zero. Every method puts the barrier of the step through the defect, as the mean of its two directions, less the clean wall's within 0.02 of zero. Every method puts the highest climb to pass the defect, in the harder direction, less the clean wall's barrier within 0.02 of zero.", "as_the_wall_passes": {"states": ["defect deep in A", "wall 8.9 Å below the defect", "top of band 1", "wall 3.8 Å below the defect", "top of band 2", "wall 1.3 Å above the defect", "top of band 3", "wall 6.3 Å above the defect", "defect deep in B"], "energies_eV": {"r²SCAN+rVV10": [0.0, 0.0, 0.855, -0.002, 0.863, 0.004, 0.866, 0.001, 0.0], "r²SCAN": [0.0, 0.0, 0.893, -0.002, 0.903, 0.003, 0.904, 0.001, 0.0], "PBEsol": [0.0, 0.0, 0.832, -0.001, 0.84, 0.004, 0.842, 0.001, 0.0], "LDA": [0.0, 0.0, 0.851, -0.002, 0.859, 0.004, 0.862, 0.001, 0.0], "HSE06": [0.0, 0.001, 0.97, 0.0, 0.976, 0.003, 0.977, 0.002, 0.0]}}, "in_r²SCAN+rVV10": {"clean_wall_energy_mJ_per_m2": -17, "single_domain": {"lattice_Å": {"a": 5.284, "b": 5.068, "c": 5.013}, "tensile_stress_GPa": {"a": 4.7, "b": 4.8, "c": 0.0}, "change_of_polarisation_as_the_wall_passes_by_Berry_phases_µC_per_cm2": 138.1}, "deep_in_A": {"Zr in place of Hf": {"distances_to_the_nearest_counter_ions_Å": [2.04, 2.13, 2.15, 2.15, 2.16, 2.26, 2.26, 3.25], "Bader_charge": 2.7}, "furthest_move_of_a_host_atom": "O, by 0.02 Å"}, "deep_in_B": {"Zr in place of Hf": {"distances_to_the_nearest_counter_ions_Å": [2.04, 2.13, 2.15, 2.15, 2.16, 2.26, 2.26, 3.25], "Bader_charge": 2.7}, "furthest_move_of_a_host_atom": "O, by 0.02 Å"}, "at_the_lowest_of_the_wall's_places": {"Zr in place of Hf": {"distances_to_the_nearest_counter_ions_Å": [2.05, 2.13, 2.15, 2.15, 2.16, 2.26, 2.26, 3.29], "Bader_charge": 2.7}, "furthest_move_of_a_host_atom": "O, by 0.02 Å"}}, "from_the_last_filled_level_to_the_first_empty_one_on_the_k-mesh_deep_in_A_deep_in_B_and_at_the_lowest_place_eV": {"r²SCAN+rVV10": [5.04, 5.04, 4.97], "HSE06": [6.18, 6.18, 6.1], "with_the_walls_and_no_defect": {"r²SCAN+rVV10": 5.08, "HSE06": 6.22}}, "structure_in_r²SCAN+rVV10": {"about": "The atoms within 3.9 Å of the defect at the lowest of the wall's places, in Å from it.", "atoms": ["Zr 0.000 0.000 0.000", "O 0.677 -0.848 -1.743", "O -1.260 -1.402 0.999", "O 0.665 1.801 -0.971", "O 1.255 1.063 1.390", "O -1.860 0.518 -0.969", "O -1.260 1.252 1.389", "O 1.255 -1.592 0.999", "O -1.829 -2.124 -1.724", "O 3.163 0.513 -0.968", "Hf 2.503 2.300 0.006", "Hf -2.512 2.297 0.006", "Hf 2.505 -0.342 2.370", "Hf -2.511 -0.340 2.369", "O 0.687 -0.868 3.362", "Hf -0.002 2.645 2.367", "Hf -0.004 -2.642 2.370", "O 0.655 -3.487 -0.966", "Hf -2.486 -0.351 -2.705", "Hf 2.533 -0.351 -2.706", "Hf 0.023 -2.633 -2.708", "Hf 0.022 2.655 -2.706", "Hf 2.501 -2.987 0.006", "Hf -2.510 -2.983 0.006"]}, "run_times": ["r²SCAN+rVV10 relaxation of the unit cell in our DFT code, with starts or steps proposed by the learned potential PET-MAD, and its Berry phases, 2 runs (12 atoms): 72 to 73 s each on 8 vCPUs (AMD EPYC).", "r²SCAN+rVV10 relaxations and elastic bands of a clean wall in our DFT code, with starts or steps proposed by the learned potential PET-MAD and a rough term for long-range fields (84 atoms): 1,926 s on 16 vCPUs (AMD EPYC).", "r²SCAN+rVV10 single points in our DFT code, with a search for lower electronic states, 3 runs (84 to 168 atoms): 652 to 1,728 s each on 16 vCPUs (AMD EPYC, Intel Xeon).", "r²SCAN+rVV10 relaxations and elastic bands of the clean wall in the defect's cell, in our DFT code, with starts or steps proposed by the learned potential PET-MAD (168 atoms): 4,374 s on 16 vCPUs (Intel Xeon).", "r²SCAN+rVV10 relaxations of the defect with the wall at one place, in our DFT code, with starts or steps proposed by the learned potential PET-MAD, 6 runs (168 atoms): 172 to 275 s each on 16 vCPUs (AMD EPYC, Intel Xeon).", "r²SCAN+rVV10 relaxations in our DFT code, where the defect's forms at the wall's places differed, from each other's: 6 s on 16 vCPUs (Intel Xeon).", "a search by the learned potential PET-MAD for forms of the defect with one anion moved far, and r²SCAN+rVV10 relaxations in our DFT code of any low ones, 6 runs: 78 to 141 s each on 16 vCPUs (AMD EPYC, Intel Xeon).", "r²SCAN+rVV10 elastic bands of one step of the wall, in our DFT code, with starts or steps proposed by the learned potential PET-MAD, 3 runs (168 atoms): 1,774 to 1,918 s each on 16 vCPUs (AMD EPYC, Intel Xeon).", "r²SCAN relaxation of the unit cell in our DFT code, with starts or steps proposed by the learned potential PET-MAD, and its Berry phases, 2 runs (12 atoms): 61 to 86 s each on 8 vCPUs (AMD EPYC).", "r²SCAN single points in our DFT code, with a search for lower electronic states, 2 runs (168 atoms): 1,174 to 2,326 s each on 16 vCPUs (Intel Xeon).", "PBEsol relaxation of the unit cell in our DFT code, with starts or steps proposed by the learned potential PET-MAD, and its Berry phases, 2 runs (12 atoms): 63 to 69 s each on 8 vCPUs (AMD EPYC).", "PBEsol single points in our DFT code, with a search for lower electronic states, 2 runs (168 atoms): 257 to 376 s each on 16 vCPUs (Intel Xeon).", "LDA relaxation of the unit cell in our DFT code, with starts or steps proposed by the learned potential PET-MAD, and its Berry phases, 2 runs (12 atoms): 55 to 124 s each on 8 vCPUs (AMD EPYC).", "LDA single points in our DFT code, with a search for lower electronic states, 2 runs (168 atoms): 244 to 386 s each on 16 vCPUs (AMD EPYC).", "HSE06 relaxation of the unit cell in our DFT code, with starts or steps proposed by the learned potential PET-MAD, 2 runs (12 atoms): 63 to 126 s each on 8 vCPUs (AMD EPYC).", "HSE06 single points in our DFT code, with a search for lower electronic states, 2 runs (168 atoms): 9,903 to 18,529 s each on 16 vCPUs (Intel Xeon)."]}